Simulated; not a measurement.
{"property": "XPS core-level shifts at a defect", "host": "α-Al₂O₃", "formula": "Al2O3", "space_group": "R-3c", "defect": "Y on a site of Al next to a vacancy of O", "symbol": "Y_Al–v_O(+2)", "charge": 2, "series": ["Core-level shifts of Y in α-Al₂O₃", "Core-level shifts of the host's atoms around a guest on a site of Al next to a vacancy of O in α-Al₂O₃"], "method": "Every value is calculated by DFT, and not measured, in the plane-wave PAW program VASP 6.6.1. The cell has 190 sites, on a lattice from r²SCAN in our DFT code, with one mean-value k-point, a cutoff of 410 eV and the PAW files Al_GW, O and Y_sv. The start is the lowest state of this charge in an earlier search of many sites, shapes and spins, in r²SCAN and HSE06. Its relaxation is in the meta-GGA r²SCAN, as a closed shell. That state's bonds, charges and core levels are used to choose at most three atoms, within 5.5 Å of the defect. On that structure, r²SCAN, the screened hybrid HSE06 and the GGA PBEsol give each one's binding energy as the difference of two total energies (ΔSCF), without and with a whole core hole. Its electron leaves the cell, the valence electrons relax, and the atoms and the other core electrons are held. The hole has no spin, and there is no spin–orbit coupling. Such an energy holds a constant of the PAW file, so only its shift is given, from a reference in the same supercell. Our own code aligns each cell with the perfect one by its far atoms' core levels, and takes out the potential of a charged defect's images, as Kumagai and Oba's point charges (Phys. Rev. B 89, 195205) in the crystal's calculated static permittivity. Bader charges are from critic2, with the smooth valence density summed in the whole density's basins, so they can differ from all-electron ones. The warm-ups start from neutral atoms' density, which in a charged cell draws a harmless warning from VASP's mixer (BRMIX).", "definitions": "A positive shift is to a higher binding energy. It's that between two peaks of one sample, with one Fermi level, in the limit of few defects. A defect that moves the Fermi level also moves all the peaks together, which isn't counted. A charged defect's own potential is counted, with no screening by free carriers or by a nearby defect of the other sign. The initial-state part is from the Kohn–Sham core level in the ground state, and the screening part is the rest, which is negative where the electrons screen the hole better than at the reference. The final state is the one that an SCF with a closed shell reached, and there are no satellites, widths or intensities. Few atoms lie beside a dilute defect, so a shift doesn't show that its peak could be seen. A small v is a vacancy.", "lab_check": "This method missed its lab check, whose mark was a mean miss of 25%. On 36 shifts of a host's atom with one or two known bonds changed, r²SCAN's mean miss was 0.63 eV, or 56% of the measured shifts' mean size (59% in HSE06 and 52% in PBEsol). Of the 34 that were measured at 0.3 eV or more, it gave 33 the right sign and 1 almost no shift, but it gave the smaller shift of Si–H in silicon the wrong sign. All are lines of O, C, Si, Ge or As, so no metal's line was checked, and none was measured at a lone defect in a bulk crystal. They are of the same bond at a surface, at an interface or in a film, where its strain, screening and charge differ. Our shift was too large in 13 of the 14 where our defect was charged (mostly O–H), and too small in 15 of the 22 where it was neutral. On 6 shifts between two forms of a guest, mostly in heavily doped or implanted samples, r²SCAN's mean miss was 2.55 eV (89%), with every sign right. Most of that miss is from two shifts in SiO₂ between forms of opposite charge, which it made about 2.5 times too large.", "known_error": "In our tests in r²SCAN, a cell about twice as large moved 35 shifts at 16 charged defects by a mean 0.02 eV (1.5% of their mean size) and at most 0.08, and 12 shifts at 6 neutral ones by a mean 0.04 eV (6%) and at most 0.15, at a deep defect in silicon. A cutoff of 600 eV with harder PAW files for the light elements moved 20 shifts by a mean 0.01 eV (0.7%). Like atoms' core levels in the perfect cells differ by up to 0.04 eV, and mostly by under 0.01, so a shift of under 0.1 eV means little. Searching 61 defects again, with three times the random moves, found a lower state at 7 of their 183 stable charges (4%).", "notes": ["In our tests on a few gas molecules, the frozen core of this PAW file for Al put two Al 2p shifts a mean 0.15 eV (12%) off all-electron ΔSCF's in PySCF."], "lines": [{"line": "Y 3d", "atom": "Y2", "which": "the defect's own Y", "neighbours_in_r²SCAN": "8 O at 2.08 to 3.03 Å", "Bader_charge_in_r²SCAN_e": 2.19, "against": "the line of Y_Al(0) in the same crystal", "shift_eV": {"r²SCAN": 2.14, "HSE06": 2.21, "PBEsol": 2.02}, "agreement_between_methods": "The three methods agree on the sign. They span 0.19 eV, or 9% of their mean size.", "parts_in_r²SCAN_eV": {"initial_state": 2.36, "screening": -0.22}, "alignment_and_images_included_in_r²SCAN_eV": 0.59, "reference_sites_in_r²SCAN": [{"neighbours": "6 O at 2.06 to 2.29 Å", "Bader_charge_e": 2.17}]}, {"line": "O 1s", "atom": "O3", "which": "the O whose bonds the defect changes most, or one of several such, which is on or near a site of its own, 1.8 Å from the nearest part of the defect", "neighbours_in_r²SCAN": "3 Al at 1.78 to 1.94 Å and 1 Y at 2.18 Å", "Bader_charge_in_r²SCAN_e": -1.61, "against": "the line of O in the perfect crystal", "shift_eV": {"r²SCAN": 0.79, "HSE06": 0.82, "PBEsol": 0.78}, "agreement_between_methods": "The three methods agree on the sign. They span 0.04 eV, or 5% of their mean size.", "parts_in_r²SCAN_eV": {"initial_state": 0.78, "screening": 0.01}, "alignment_and_images_included_in_r²SCAN_eV": 0.62, "reference_sites_in_r²SCAN": [{"neighbours": "4 Al at 1.86 to 1.97 Å", "Bader_charge_e": -1.67}]}, {"line": "Al 2p", "atom": "Al14", "which": "the Al whose bonds the defect changes most, or one of several such, which is on or near a site of its own, 2.2 Å from the nearest part of the defect", "neighbours_in_r²SCAN": "5 O at 1.76 to 1.93 Å", "Bader_charge_in_r²SCAN_e": 2.46, "against": "the line of Al in the perfect crystal", "shift_eV": {"r²SCAN": 0.85, "HSE06": 0.9, "PBEsol": 0.84}, "agreement_between_methods": "The three methods agree on the sign. They span 0.06 eV, or 7% of their mean size.", "parts_in_r²SCAN_eV": {"initial_state": 0.91, "screening": -0.06}, "alignment_and_images_included_in_r²SCAN_eV": 0.59, "reference_sites_in_r²SCAN": [{"neighbours": "6 O at 1.86 to 1.97 Å", "Bader_charge_e": 2.51}]}], "structure_in_r²SCAN": {"shape": "One Al lies between the sites, with 6 O at 1.78 to 2.08 Å. One Y lies 0.55 Å from a 6-fold site of Al, with 8 O at 2.08 to 3.03 Å. A 6-fold site of Al is empty, 1.57 Å from the Al and 2.46 Å from the Y. A 4-fold site of O is empty, 3.26 Å from the Al and 1.34 Å from the Y. The two empty sites are 1.97 Å apart. Those two atoms are 3.35 Å apart.", "largest_force_eV_per_Å": 0.01, "nearest_and_most_shifted_atoms": {"columns": "atom, x, y and z (Å from the defect's middle), Bader charge (e), and initial-state shift (eV; Al 2p, O 1s and Y 3d) from its own site in the perfect crystal, or for one of the defect's own atoms from its reference", "rows": ["Al1 -0.196 -0.927 1.710 +2.49 +0.88", "Y2 -0.123 1.433 -0.668 +2.19 +2.36", "O3 -0.984 0.555 1.129 -1.61 +0.78", "O4 -1.122 -2.300 1.040 -1.67 +0.82", "O5 1.447 -0.920 0.971 -1.68 +1.04", "O6 0.508 -2.217 3.033 -1.69 +1.36", "O7 -1.603 -0.757 -1.257 -1.64 +0.35", "O8 -1.738 -0.839 3.100 -1.69 +1.14", "O9 0.631 0.398 3.081 -1.69 +1.19", "O10 -2.049 2.002 -1.215 -1.58 +0.42", "O11 0.554 -2.150 -1.340 -1.64 -0.10", "Al12 -0.277 -1.066 -2.561 +2.48 +0.47", "O13 0.791 3.330 -1.203 -1.60 +0.31", "Al14 2.475 0.485 -2.207 +2.46 +0.91", "O15 1.306 1.849 1.037 -1.62 +0.55", "Al16 -0.202 -0.882 4.208 +2.50 +0.74", "O17 1.456 -0.732 -3.306 -1.68 +1.06", "O18 1.449 1.725 -3.238 -1.67 +1.19", "O19 2.877 1.914 -1.166 -1.67 +1.01", "O20 3.737 0.450 -3.428 -1.67 +1.01"]}, "references": {"Y_Al(0)": "One Y lies 0.32 Å from a 6-fold site of Al, with 6 O at 2.06 to 2.29 Å."}, "primitive_cell_Å": ["-4.7596 0.0000 0.0000", "2.3798 -4.1219 0.0000", "-2.3798 1.3740 4.3321"], "supercell_matrix": [[-2, -3, -1], [0, 2, -1], [3, 0, -1]], "nearest_image_Å": 12.7}, "run_times": ["r²SCAN relaxation in VASP, with core levels and a triplet's single point, 2 runs (189 to 190 atoms): 587 to 634 s each on 16 vCPUs (AMD EPYC).", "r²SCAN relaxation of the perfect cell in VASP, with core levels and Bader charges (190 atoms): 284 s on 16 vCPUs (AMD EPYC).", "r²SCAN single point in VASP, and its Bader charges in critic2, 3 runs (189 to 190 atoms): 208 to 226 s each on 16 vCPUs (AMD EPYC, Intel Xeon).", "r²SCAN single points without a core hole and with each, in VASP, from a semilocal warm-up, 4 runs (189 to 190 atoms): 305 to 1,026 s each on 16 vCPUs (AMD EPYC).", "HSE06 single point without a core hole, in VASP, from a semilocal warm-up, 3 runs (189 to 190 atoms): 874 to 1,137 s each on 16 vCPUs (AMD EPYC, Intel Xeon).", "HSE06 single point with a core hole, in VASP, from a semilocal warm-up, 6 runs (189 to 190 atoms): 953 to 1,561 s each on 16 vCPUs (AMD EPYC, Intel Xeon).", "PBEsol single points without a core hole and with each, in VASP, from a semilocal warm-up, 4 runs (189 to 190 atoms): 177 to 571 s each on 16 vCPUs (AMD EPYC).", "PBEsol single point without a core hole, in VASP, from a semilocal warm-up (190 atoms): 63 s on 16 vCPUs (Intel Xeon)."]}